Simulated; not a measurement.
{"formula": "Rb3SrIn3I8", "space_group": "R-3m", "property": "orbital make-up of the electronic states", "method": {"name": "r²SCAN+rVV10, with Löwdin's projections of the states", "program": "our DFT code", "known_error": "In our tests on 61 crystals, our DFT code and VASP agreed within 0.05 eV on a centre and 1 point on a share nine times in ten, but another choice of orbitals often changes a share by 10 to 60% of itself, and typically moves a centre by 0.1 eV, or by 0.3 for an early metal's d and 0.7 for a metal's p."}, "notes": ["Our DFT code projects the states on free atoms' orbitals, made orthogonal by Löwdin's method, and our own script averages over energy, so counts and shares are approximate.", "A shell's centre is the mean energy of the middle 80% of its filled states, over all its element's atoms, and its marks are the means around their 10% and 90% points. Its count includes its share of the bonds, so a formally empty shell has one too.", "Energies are from the valence-band top, and states are counted down to −17 eV. A shell may have gaps between its marks, so its centre is a mean and needn't be a level. Weight in a distant band can pull a mark far out, and the centre too.", "The shares of the highest filled and the lowest empty state are means over any states that are degenerate with them. Those within 0.3 eV can differ, since a flatter band nearby can outweigh that state.", "The rest of the states lies in shells that aren't named, such as most elements' outer s, or in no orbital, as between the atoms. Most metals' empty p shells aren't projected on, so their neighbours' counts and shares take in part of that weight.", "The empty d shell of Sr is projected on for the shares, and not for the counts.", "The d shell of Sr is wide enough to take in part of the neighbours' states, so its weight in the filled states can be too high.", "These states are calculated without spin–orbit coupling, which would split I 5p, In 5p and Rb 4p.", "The remaining notes are on the crystal's structure and ground state.", "The gap of a halide in r²SCAN+rVV10 is typically 25 to 35% too narrow, by our tests."], "values": {"filled_shells": {"Rb 4p": {"electrons_per_atom": 6.0, "centre_eV": -10.54, "lower_mark_eV": -10.7, "upper_mark_eV": -10.5}, "In 5s": {"electrons_per_atom": 2.0, "centre_eV": -2.51, "lower_mark_eV": -4.0, "upper_mark_eV": -0.1}, "In 5p": {"electrons_per_atom": 0.9, "centre_eV": null, "lower_mark_eV": null, "upper_mark_eV": -1.7}, "I 5p": {"electrons_per_atom": 5.5, "centre_eV": -1.78, "lower_mark_eV": -2.8, "upper_mark_eV": -0.9}}, "shares_within_0.3_eV_of_the_valence_band_top_percent": {"I 5p": 56, "In 5s": 39, "Sr 4d": 1, "the rest": 3}, "shares_within_0.3_eV_of_the_conduction_band_bottom_percent": {"In 5p": 71, "I 5p": 4, "the rest": 25}, "shares_of_the_highest_filled_state_percent": {"I 5p": 60, "In 5s": 38, "the rest": 2}, "shares_of_the_lowest_empty_state_percent": {"In 5p": 67, "I 5p": 2, "the rest": 31}}, "structure": {"cell": {"a": 9.89, "c": 25.24}, "sites": [["Rb", "9d", 0.5, 0, 0.5], ["Sr", "3a", 0, 0, 0], ["In", "9e", 0.5, 0, 0], ["I", "6c", 0, 0, 0.2543], ["I", "18h", 0.158, 0.842, 0.0743]], "relaxed_in": "r²SCAN+rVV10", "starting_structure": "a calculated one from the Alexandria database"}, "ground_state": {"method": "r²SCAN+rVV10", "program": "our DFT code", "energy_above_hull_meV_per_atom": 50, "magnetic_order": "none"}, "notes_on_the_results": {"notes": ["Part of In 5p lies far down, among the s bands, which pull its lower mark down to −12.0 eV, and can pull its centre too, which comes out at −3.39 eV, so neither is given as a value.", "The highest energy at which Rb 4p holds most of the states is −10.39 eV, and the next band begins 6.30 eV above that."]}, "run_times": {"this_property": ["Our DFT code, r²SCAN+rVV10 single point with density of states, 2 runs (15 atoms, 3×3×3 k-mesh, 7×7×7 k-mesh for the density of states): 45 to 46 s each on 16 vCPUs (Intel Xeon).", "Of these, the runs added for the analysis of the shells (methods run: r²SCAN+rVV10) used 12 vCPU-minutes.", "Of these, the runs added for the analysis of the band edges (methods run: r²SCAN+rVV10) used 12 vCPU-minutes.", "A calculation may also rest on runs that weren't added for it."]}}